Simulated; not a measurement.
{"formula": "MnWO3", "space_group": "R-3", "property": "a calculation that gave no result", "of": {"calculation": "the spins' linear response", "settings": {"transition": "Curie", "functional": "r2SCAN"}}, "method": {"name": "the spins' linear response, for the crystal as relaxed in r²SCAN+U (U = 1.7 eV on Mn and 3 eV on W)", "program": "dft"}, "notes": ["The remaining notes are on the crystal's structure and ground state.", "The gap in r²SCAN+U may be too narrow, but a U on Mo or W can also open a gap in a crystal that is really a metal.", "The magnetic orders were compared without spin–orbit coupling, which is strong on W, and can change which is lowest.", "r²SCAN+U can choose the wrong magnetic order, or give one to a crystal that really has none."], "caution": "The crystal's structure or ground state is in some doubt; see the notes after the results.", "structure": {"cell": {"a": 5.274, "c": 14.649}, "sites": [["Mn", "6c", 0, 0, 0.1366], ["W", "6c", 0, 0, 0.3445], ["O", "18f", 0.015, 0.3105, 0.2543]], "relaxed_in": "r²SCAN+U (U = 1.7 eV on Mn and 3 eV on W)", "starting_structure": "a calculated one from the Open Quantum Materials Database"}, "ground_state": {"method": "r²SCAN+U", "program": "dft", "energy_above_hull_meV_per_atom": 140, "magnetic_order": "ferrimagnetic"}, "notes_on_the_results": {"notes": ["The calculation in r²SCAN gave no ordering temperature. The response leaves out the U with which the crystal was relaxed. In this calculation its electrons settled in a metallic state, which is probably not their lowest, so there are no values.", "The remaining notes are on the crystal's structure and ground state.", "The lowest calculated mixture of competing phases rests on the fitted energy of W, with which that metal's compounds are usually off by 0.1 eV for each of its atoms, and seldom by over 0.3. Alloys and other metal-rich compounds of W are left out in r²SCAN+U, and one of them might lower the mixture.", "A U works against bonds between atoms of Mo or W, and favours moments in their place: in our tests with r²SCAN, it removed the pairs of MoO₂'s measured structure, and took the real La₂Mo₂O₇ from 9 to 67 meV per atom above the hull. Here such atoms have moments and lie near enough to bond, so those moments, the structure and any gap may be false, and the crystal may seem more stable than it is."]}, "run_times": {"this_calculation": ["r²SCAN single point (10 atoms, 5×5×5 k-mesh, spin-polarised, light settings): 13 s on 4 vCPUs (AMD EPYC)."]}}